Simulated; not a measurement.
{"material": "amorphous Al₀.₉Ba₀.₁O₁.₀₅N₀.₂₆ on 4H-SiC", "family": "amorphous insulators on GaN and silicon carbide", "design": {"channel": "4H-SiC", "host": "Al", "guest": "Ba", "share": 0.1, "nitrogen": 0.2}, "what": "one periodic stack of amorphous Al₀.₉Ba₀.₁O₁.₀₅N₀.₂₆ and 4H-SiC(0001), with two interfaces", "formula": "Al45Ba5C120H24N15O62Si120", "method": "Quenched from the melt with the learned potential PET-MAD, and partly relaxed in r²SCAN with the channel's inner planes held. The barriers use this stack's line-up, HSE06 edges for the channel, and dielectric-dependent PBE0 edges for the vibrating glass. The channel is two mirrored halves, whose backs are capped with hydrogen and face each other across a gap.", "check_against_measurements": {"summary": "Barriers for holes were compared with 18 photoemission values from three groups, mostly of simple oxides on GaN. A change of insulator within one group's values was 0.63 eV off, against 1.03 eV for predicting no change, but among the metal oxides alone it was hardly better than predicting no change. Barriers for electrons failed the same check (1.6 eV off, no better than no change), and oxynitrides, the interface's own dipole and the other properties are unchecked.", "properties": {"barrier for holes": {"bar": "missed, with an error in a change of 0.63 eV, where 0.5 was allowed and predicting no change gives 1.03", "least_change_taken_as_resolved": "0.65 eV"}}, "failed": {"barrier for electrons": "an error in a change of 1.63 eV, against a bar of 0.50 and 1.60 for predicting no change"}}, "known_limit": "Against 12 measured cases on GaN and SiC, ten of this method's conduction edges were within about 0.8 eV, as often high as low. MgO's was about 3 eV too low, and that of an oxide of Al and Ti 1.5 eV too high. So a change in the barrier for electrons between insulators was no better than predicting none.", "caveats": ["By our own rule, a cell is partly crystallised if its cations' strongest Bragg peak is over half a perfect crystal's. Glassy ones have 0.15 to 0.4 of it, and some lie between.", "The hybrid's gaps of these glasses can miss those of real films by about 2 eV either way. Silica's is 9.9 eV against a measured 8.9 (Afanas'ev and Stesmans, 2000), and MgO's barriers on GaN are 2.3 eV for holes and 0.1 for electrons, against a measured 1.2 and 2.8 (Supardan and colleagues, 2019)."], "against_photoemission": "This very pair wasn't compared. In the check's Al₂O₃ on 4H-SiC, the insulator's conduction edge over the channel's valence edge is 0.82 eV below one group's measured value, and the barrier for holes is 0.71 eV above one group's measured value. Nitrogen moves the valence edge, and this design may miss by another amount.", "quench_ps": 13.8, "partly_crystallised": false, "strongest_bragg_peak_of_the_cations": 0.176, "barriers_ev": {"electrons": 0.426, "holes": 1.855}, "r2scan_gap_at_one_k_point_ev": 2.137, "largest_force_left_ev_angstrom": 0.076, "structure_from_learned_potential": {"lattice_angstrom": [[9.228, 5.328, 0.0], [-9.228, 5.328, 0.0], [0.0, 0.0, 46.725]], "sites_fractional": [["Si", 0.9966, 0.4977, 0.583], ["Si", 0.1642, 0.8311, 0.5869], ["Si", 0.0021, 0.0052, 0.5869], ["Si", 0.1672, 0.3328, 0.5856], ["Si", 0.332, 0.6703, 0.5884], ["Si", 0.3318, 0.1668, 0.5879], ["Si", 0.5027, 0.4993, 0.5874], ["Si", 0.6571, 0.8318, 0.5871], ["Si", 0.5043, 0.0032, 0.5854], ["Si", 0.6657, 0.3315, 0.5858], ["Si", 0.8307, 0.6645, 0.5872], ["Si", 0.833, 0.1667, 0.5886], ["C", 0.1656, 0.6668, 0.5726], ["C", 0.3328, 0.9996, 0.5744], ["C", 0.1678, 0.1677, 0.5724], ["C", 0.3353, 0.5029, 0.5747], ["C", 0.4953, 0.8332, 0.5724], ["C", 0.4977, 0.3319, 0.573], ["C", 0.6659, 0.6682, 0.5736], ["C", 0.8305, 0.9987, 0.5746], ["C", 0.6691, 0.1671, 0.5724], ["C", 0.8314, 0.5006, 0.572], ["C", 0.9986, 0.8341, 0.5743], ["C", 0.9989, 0.3305, 0.5724], ["Si", 0.1672, 0.6672, 0.5324], ["Si", 0.3332, 0.0, 0.5331], ["Si", 0.1671, 0.167, 0.5325], ["Si", 0.3341, 0.5009, 0.5333], ["Si", 0.499, 0.833, 0.5325], ["Si", 0.499, 0.3329, 0.5329], ["Si", 0.6665, 0.667, 0.533], ["Si", 0.8326, 0.9999, 0.5334], ["Si", 0.6675, 0.1667, 0.5325], ["Si", 0.8325, 0.5003, 0.5322], ["Si", 0.9994, 0.8333, 0.5331], ["Si", 0.9992, 0.3319, 0.5323], ["C", 0.1667, 0.5, 0.5193], ["C", 0.3333, 0.8333, 0.5193], ["C", 0.1667, 1.0, 0.5193], ["C", 0.3333, 0.3333, 0.5193], ["C", 0.5, 0.6667, 0.5193], ["C", 0.5, 0.1667, 0.5193], ["C", 0.6667, 0.5, 0.5193], ["C", 0.8333, 0.8333, 0.5193], ["C", 0.6667, 1.0, 0.5193], ["C", 0.8333, 0.3333, 0.5193], ["C", 0.0, 0.6667, 0.5193], ["C", 0.0, 0.1667, 0.5193], ["Si", 0.1667, 0.5, 0.4787], ["Si", 0.3333, 0.8333, 0.4787], ["Si", 0.1667, 1.0, 0.4787], ["Si", 0.3333, 0.3333, 0.4787], ["Si", 0.5, 0.6667, 0.4787], ["Si", 0.5, 0.1667, 0.4787], ["Si", 0.6667, 0.5, 0.4787], ["Si", 0.8333, 0.8333, 0.4787], ["Si", 0.6667, 1.0, 0.4787], ["Si", 0.8333, 0.3333, 0.4787], ["Si", 0.0, 0.6667, 0.4787], ["Si", 0.0, 0.1667, 0.4787], ["C", 0.1667, 0.6667, 0.4652], ["C", 0.3333, 0.0, 0.4652], ["C", 0.1667, 0.1667, 0.4652], ["C", 0.3333, 0.5, 0.4652], ["C", 0.5, 0.8333, 0.4652], ["C", 0.5, 0.3333, 0.4652], ["C", 0.6667, 0.6667, 0.4652], ["C", 0.8333, 0.0, 0.4652], ["C", 0.6667, 0.1667, 0.4652], ["C", 0.8333, 0.5, 0.4652], ["C", 0.0, 0.8333, 0.4652], ["C", 0.0, 0.3333, 0.4652], ["Si", 0.1667, 0.6667, 0.4248], ["Si", 0.3333, 0.0, 0.4248], ["Si", 0.1667, 0.1667, 0.4248], ["Si", 0.3333, 0.5, 0.4248], ["Si", 0.5, 0.8333, 0.4248], ["Si", 0.5, 0.3333, 0.4248], ["Si", 0.6667, 0.6667, 0.4248], ["Si", 0.8333, 0.0, 0.4248], ["Si", 0.6667, 0.1667, 0.4248], ["Si", 0.8333, 0.5, 0.4248], ["Si", 0.0, 0.8333, 0.4248], ["Si", 0.0, 0.3333, 0.4248], ["C", 1.0, 0.5, 0.4115], ["C", 0.1667, 0.8333, 0.4115], ["C", 0.0, 0.0, 0.4115], ["C", 0.1667, 0.3333, 0.4115], ["C", 0.3333, 0.6667, 0.4115], ["C", 0.3333, 0.1667, 0.4115], ["C", 0.5, 0.5, 0.4115], ["C", 0.6667, 0.8333, 0.4115], ["C", 0.5, 1.0, 0.4115], ["C", 0.6667, 0.3333, 0.4115], ["C", 0.8333, 0.6667, 0.4115], ["C", 0.8333, 0.1667, 0.4115], ["Si", 1.0, 0.5, 0.371], ["Si", 0.1667, 0.8333, 0.371], ["Si", 0.0, 0.0, 0.371], ["Si", 0.1667, 0.3333, 0.371], ["Si", 0.3333, 0.6667, 0.371], ["Si", 0.3333, 0.1667, 0.371], ["Si", 0.5, 0.5, 0.371], ["Si", 0.6667, 0.8333, 0.371], ["Si", 0.5, 1.0, 0.371], ["Si", 0.6667, 0.3333, 0.371], ["Si", 0.8333, 0.6667, 0.371], ["Si", 0.8333, 0.1667, 0.371], ["C", 0.1667, 0.6667, 0.3575], ["C", 0.3333, 0.0, 0.3575], ["C", 0.1667, 0.1667, 0.3575], ["C", 0.3333, 0.5, 0.3575], ["C", 0.5, 0.8333, 0.3575], ["C", 0.5, 0.3333, 0.3575], ["C", 0.6667, 0.6667, 0.3575], ["C", 0.8333, 0.0, 0.3575], ["C", 0.6667, 0.1667, 0.3575], ["C", 0.8333, 0.5, 0.3575], ["C", 0.0, 0.8333, 0.3575], ["C", 0.0, 0.3333, 0.3575], ["H", 0.1667, 0.6667, 0.3346], ["H", 0.3333, 0.0, 0.3346], ["H", 0.1667, 0.1667, 0.3346], ["H", 0.3333, 0.5, 0.3346], ["H", 0.5, 0.8333, 0.3346], ["H", 0.5, 0.3333, 0.3346], ["H", 0.6667, 0.6667, 0.3346], ["H", 0.8333, 0.0, 0.3346], ["H", 0.6667, 0.1667, 0.3346], ["H", 0.8333, 0.5, 0.3346], ["H", 0.0, 0.8333, 0.3346], ["H", 0.0, 0.3333, 0.3346], ["Si", 0.0066, 0.508, 0.9985], ["Si", 0.1724, 0.8388, 0.9986], ["Si", 0.0006, 0.0096, 0.0021], ["Si", 0.1745, 0.3406, 0.0014], ["Si", 0.3361, 0.6729, 0.0001], ["Si", 0.3314, 0.1644, 0.9995], ["Si", 0.5075, 0.5042, 0.0012], ["Si", 0.6614, 0.833, 0.0004], ["Si", 0.5054, 0.0056, 0.9994], ["Si", 0.6707, 0.3373, 0.999], ["Si", 0.8409, 0.6838, 0.9978], ["Si", 0.8421, 0.1745, 0.0007], ["C", 0.1684, 0.6721, 0.0139], ["C", 0.3369, 0.0024, 0.0131], ["C", 0.1698, 0.1709, 0.0145], ["C", 0.3413, 0.5069, 0.0135], ["C", 0.501, 0.8389, 0.014], ["C", 0.5016, 0.333, 0.0126], ["C", 0.6724, 0.6717, 0.0139], ["C", 0.8311, 0.0027, 0.0139], ["C", 0.6734, 0.1739, 0.0131], ["C", 0.8361, 0.5089, 0.0106], ["C", 0.0061, 0.8422, 0.0124], ["C", 0.0056, 0.3407, 0.0137], ["Si", 0.1669, 0.6677, 0.0537], ["Si", 0.3337, 0.9997, 0.0535], ["Si", 0.1674, 0.1672, 0.0544], ["Si", 0.3348, 0.5015, 0.0539], ["Si", 0.4998, 0.8344, 0.0539], ["Si", 0.5002, 0.3327, 0.0536], ["Si", 0.6681, 0.6675, 0.054], ["Si", 0.8324, 0.0004, 0.0542], ["Si", 0.6678, 0.168, 0.0537], ["Si", 0.8337, 0.502, 0.0528], ["Si", 0.001, 0.8342, 0.0535], ["Si", 0.0009, 0.335, 0.0539], ["C", 0.1667, 0.5, 0.0672], ["C", 0.3333, 0.8333, 0.0672], ["C", 0.1667, 1.0, 0.0672], ["C", 0.3333, 0.3333, 0.0672], ["C", 0.5, 0.6667, 0.0672], ["C", 0.5, 0.1667, 0.0672], ["C", 0.6667, 0.5, 0.0672], ["C", 0.8333, 0.8333, 0.0672], ["C", 0.6667, 1.0, 0.0672], ["C", 0.8333, 0.3333, 0.0672], ["C", 0.0, 0.6667, 0.0672], ["C", 0.0, 0.1667, 0.0672], ["Si", 0.1667, 0.5, 0.1078], ["Si", 0.3333, 0.8333, 0.1078], ["Si", 0.1667, 1.0, 0.1078], ["Si", 0.3333, 0.3333, 0.1078], ["Si", 0.5, 0.6667, 0.1078], ["Si", 0.5, 0.1667, 0.1078], ["Si", 0.6667, 0.5, 0.1078], ["Si", 0.8333, 0.8333, 0.1078], ["Si", 0.6667, 1.0, 0.1078], ["Si", 0.8333, 0.3333, 0.1078], ["Si", 0.0, 0.6667, 0.1078], ["Si", 0.0, 0.1667, 0.1078], ["C", 0.1667, 0.6667, 0.1213], ["C", 0.3333, 0.0, 0.1213], ["C", 0.1667, 0.1667, 0.1213], ["C", 0.3333, 0.5, 0.1213], ["C", 0.5, 0.8333, 0.1213], ["C", 0.5, 0.3333, 0.1213], ["C", 0.6667, 0.6667, 0.1213], ["C", 0.8333, 0.0, 0.1213], ["C", 0.6667, 0.1667, 0.1213], ["C", 0.8333, 0.5, 0.1213], ["C", 0.0, 0.8333, 0.1213], ["C", 0.0, 0.3333, 0.1213], ["Si", 0.1667, 0.6667, 0.1617], ["Si", 0.3333, 0.0, 0.1617], ["Si", 0.1667, 0.1667, 0.1617], ["Si", 0.3333, 0.5, 0.1617], ["Si", 0.5, 0.8333, 0.1617], ["Si", 0.5, 0.3333, 0.1617], ["Si", 0.6667, 0.6667, 0.1617], ["Si", 0.8333, 0.0, 0.1617], ["Si", 0.6667, 0.1667, 0.1617], ["Si", 0.8333, 0.5, 0.1617], ["Si", 0.0, 0.8333, 0.1617], ["Si", 0.0, 0.3333, 0.1617], ["C", 1.0, 0.5, 0.175], ["C", 0.1667, 0.8333, 0.175], ["C", 0.0, 0.0, 0.175], ["C", 0.1667, 0.3333, 0.175], ["C", 0.3333, 0.6667, 0.175], ["C", 0.3333, 0.1667, 0.175], ["C", 0.5, 0.5, 0.175], ["C", 0.6667, 0.8333, 0.175], ["C", 0.5, 1.0, 0.175], ["C", 0.6667, 0.3333, 0.175], ["C", 0.8333, 0.6667, 0.175], ["C", 0.8333, 0.1667, 0.175], ["Si", 1.0, 0.5, 0.2155], ["Si", 0.1667, 0.8333, 0.2155], ["Si", 0.0, 0.0, 0.2155], ["Si", 0.1667, 0.3333, 0.2155], ["Si", 0.3333, 0.6667, 0.2155], ["Si", 0.3333, 0.1667, 0.2155], ["Si", 0.5, 0.5, 0.2155], ["Si", 0.6667, 0.8333, 0.2155], ["Si", 0.5, 1.0, 0.2155], ["Si", 0.6667, 0.3333, 0.2155], ["Si", 0.8333, 0.6667, 0.2155], ["Si", 0.8333, 0.1667, 0.2155], ["C", 0.1667, 0.6667, 0.229], ["C", 0.3333, 0.0, 0.229], ["C", 0.1667, 0.1667, 0.229], ["C", 0.3333, 0.5, 0.229], ["C", 0.5, 0.8333, 0.229], ["C", 0.5, 0.3333, 0.229], ["C", 0.6667, 0.6667, 0.229], ["C", 0.8333, 0.0, 0.229], ["C", 0.6667, 0.1667, 0.229], ["C", 0.8333, 0.5, 0.229], ["C", 0.0, 0.8333, 0.229], ["C", 0.0, 0.3333, 0.229], ["H", 0.1667, 0.6667, 0.2519], ["H", 0.3333, 0.0, 0.2519], ["H", 0.1667, 0.1667, 0.2519], ["H", 0.3333, 0.5, 0.2519], ["H", 0.5, 0.8333, 0.2519], ["H", 0.5, 0.3333, 0.2519], ["H", 0.6667, 0.6667, 0.2519], ["H", 0.8333, 0.0, 0.2519], ["H", 0.6667, 0.1667, 0.2519], ["H", 0.8333, 0.5, 0.2519], ["H", 0.0, 0.8333, 0.2519], ["H", 0.0, 0.3333, 0.2519], ["O", 0.152, 0.8082, 0.6224], ["O", 0.6232, 0.8266, 0.6214], ["N", 0.9908, 0.4435, 0.8717], ["O", 0.6339, 0.5507, 0.9182], ["O", 0.1354, 0.8976, 0.7401], ["Ba", 0.5926, 0.0216, 0.8413], ["Al", 0.0783, 0.4491, 0.7824], ["Al", 0.0529, 0.2022, 0.9453], ["O", 0.3875, 0.0928, 0.7736], ["O", 0.7312, 0.5467, 0.7469], ["O", 0.2475, 0.4729, 0.868], ["O", 0.5386, 0.5083, 0.9661], ["Al", 0.069, 0.3605, 0.8473], ["Al", 0.1777, 0.6747, 0.9491], ["N", 0.3632, 0.3616, 0.8095], ["Al", 0.2023, 0.9478, 0.8567], ["O", 0.2918, 0.0988, 0.8316], ["Al", 0.0854, 0.5576, 0.6943], ["N", 0.0827, 0.1934, 0.853], ["O", 0.0887, 0.4574, 0.6645], ["O", 0.4697, 0.2421, 0.9204], ["O", 0.8522, 0.2662, 0.8286], ["O", 0.6674, 0.4709, 0.6753], ["Al", 0.1571, 0.2208, 0.8913], ["O", 0.5238, 0.6807, 0.7304], ["O", 0.1421, 0.1012, 0.7797], ["O", 0.3255, 0.6763, 0.966], ["O", 0.3205, 0.1505, 0.9651], ["O", 0.7738, 0.8498, 0.9203], ["O", 0.7026, 0.1066, 0.9148], ["Al", 0.5404, 0.8523, 0.7129], ["Al", 0.3397, 0.8319, 0.8944], ["Al", 0.0346, 0.9159, 0.708], ["Al", 0.3309, 0.031, 0.739], ["N", 0.1212, 0.9839, 0.6736], ["Al", 0.223, 0.2005, 0.7043], ["Ba", 0.2512, 0.7852, 0.7822], ["O", 0.8464, 0.7278, 0.9617], ["Al", 0.7215, 0.6955, 0.7371], ["O", 0.3136, 0.1566, 0.6227], ["O", 0.347, 0.2812, 0.8766], ["Al", 0.0091, 0.3384, 0.6356], ["O", 0.6684, 0.3255, 0.9621], ["Al", 0.9248, 0.0084, 0.8481], ["Al", 0.8167, 0.3817, 0.853], ["O", 0.2221, 0.2681, 0.6712], ["Al", 0.686, 0.1592, 0.9485], ["O", 0.7511, 0.7219, 0.8261], ["Al", 0.8453, 0.1611, 0.7969], ["O", 0.9934, 0.5343, 0.767], ["N", 0.8372, 0.8142, 0.7091], ["Al", 0.1403, 0.4892, 0.8973], ["Al", 0.3167, 0.1739, 0.7952], ["O", 0.1557, 0.3259, 0.6209], ["Al", 0.0807, 0.6041, 0.8473], ["N", 0.8375, 0.182, 0.6262], ["Al", 0.2887, 0.0868, 0.9295], ["Al", 0.6699, 0.4817, 0.6379], ["O", 0.365, 0.151, 0.7097], ["Al", 0.3327, 0.5393, 0.7354], ["O", 0.7808, 0.9739, 0.8699], ["O", 0.6309, 0.2832, 0.8636], ["O", 0.1186, 0.7048, 0.6717], ["O", 0.5267, 0.0258, 0.9649], ["Al", 0.5703, 0.398, 0.9411], ["O", 0.5224, 0.4982, 0.6224], ["O", 0.8166, 0.6461, 0.6223], ["Al", 0.1965, 0.8841, 0.6581], ["Al", 0.7186, 0.8181, 0.7996], ["O", 0.0051, 0.4933, 0.6184], ["Al", 0.3929, 0.5356, 0.7986], ["O", 0.7132, 0.0043, 0.7254], ["O", 0.2355, 0.5945, 0.715], ["O", 0.9088, 0.4871, 0.7079], ["O", 0.8255, 0.0003, 0.815], ["Ba", 0.5488, 0.6124, 0.8702], ["Al", 0.8424, 0.4727, 0.7447], ["N", 0.048, 0.0902, 0.7247], ["O", 0.3795, 0.945, 0.6642], ["Al", 0.4675, 0.2077, 0.8836], ["O", 0.532, 0.0152, 0.621], ["Al", 0.723, 0.369, 0.6955], ["O", 0.9887, 0.0282, 0.967], ["O", 0.639, 0.8056, 0.9665], ["N", 0.3279, 0.0045, 0.8898], ["O", 0.2152, 0.7894, 0.8482], ["O", 0.1718, 0.833, 0.9629], ["Al", 0.8532, 0.9683, 0.7311], ["Al", 0.1143, 0.2164, 0.7551], ["Al", 0.1435, 0.6359, 0.6383], ["O", 0.0176, 0.0233, 0.6217], ["O", 0.2766, 0.5417, 0.7718], ["N", 0.1079, 0.0745, 0.9193], ["O", 0.0211, 0.5248, 0.964], ["Al", 0.2736, 0.2592, 0.8417], ["O", 0.1771, 0.3333, 0.9672], ["Al", 0.4813, 0.8517, 0.6419], ["O", 0.5225, 0.7169, 0.8035], ["Al", 0.6701, 0.6875, 0.945], ["Ba", 0.3846, 0.5262, 0.6633], ["N", 0.3259, 0.6865, 0.6255], ["Al", 0.0202, 0.9129, 0.7701], ["Al", 0.4643, 0.0704, 0.6911], ["O", 0.0355, 0.8107, 0.7976], ["O", 0.5091, 0.8433, 0.8888], ["O", 0.1283, 0.5102, 0.8192], ["Al", 0.9197, 0.7401, 0.8272], ["O", 0.2734, 0.3489, 0.7329], ["N", 0.665, 0.3292, 0.6217], ["Al", 0.6938, 0.9495, 0.9026], ["O", 0.5411, 0.8254, 0.6761], ["O", 0.703, 0.2872, 0.7327], ["Al", 0.6429, 0.1056, 0.7447], ["O", 0.9028, 0.5741, 0.8384], ["Al", 0.6722, 0.1828, 0.6377], ["Al", 0.1689, 0.1314, 0.6449], ["O", 0.6396, 0.195, 0.6764], ["N", 0.4614, 0.9732, 0.726], ["O", 0.0984, 0.3176, 0.9137], ["N", 0.2042, 0.6703, 0.911], ["N", 0.8181, 0.8529, 0.7652], ["O", 0.8518, 0.1832, 0.9648], ["N", 0.9996, 0.2634, 0.7745], ["Al", 0.9443, 0.9083, 0.9377], ["O", 0.6743, 0.0917, 0.7811], ["Ba", 0.8141, 0.8477, 0.6553], ["O", 0.0128, 0.8949, 0.8519]]}, "structure_after_r2scan": {"lattice_angstrom": [[9.228, 5.328, 0.0], [-9.228, 5.328, 0.0], [0.0, 0.0, 46.725]], "sites_fractional": [["Si", 0.9952, 0.4953, 0.5831], ["Si", 0.1624, 0.8271, 0.587], ["Si", 0.0007, 0.0015, 0.5867], ["Si", 0.1662, 0.3301, 0.5854], ["Si", 0.3301, 0.6657, 0.5882], ["Si", 0.3304, 0.1635, 0.5876], ["Si", 0.5019, 0.4965, 0.5873], ["Si", 0.6555, 0.8283, 0.5868], ["Si", 0.5021, 0.9996, 0.5854], ["Si", 0.6644, 0.3291, 0.586], ["Si", 0.829, 0.6623, 0.5876], ["Si", 0.8308, 0.1629, 0.5884], ["C", 0.1641, 0.6638, 0.5726], ["C", 0.3311, 0.9962, 0.5745], ["C", 0.1664, 0.1649, 0.5724], ["C", 0.3344, 0.4996, 0.5745], ["C", 0.4939, 0.8305, 0.5723], ["C", 0.4967, 0.3292, 0.5731], ["C", 0.6648, 0.6657, 0.5736], ["C", 0.8294, 0.9957, 0.5746], ["C", 0.6671, 0.1644, 0.5725], ["C", 0.8304, 0.4987, 0.5723], ["C", 0.9976, 0.8311, 0.5745], ["C", 0.9975, 0.3283, 0.5724], ["Si", 0.167, 0.6667, 0.5325], ["Si", 0.3328, 0.9993, 0.5332], ["Si", 0.167, 0.1666, 0.5325], ["Si", 0.3341, 0.5003, 0.5333], ["Si", 0.4985, 0.8325, 0.5325], ["Si", 0.4988, 0.3324, 0.5329], ["Si", 0.6665, 0.6666, 0.5331], ["Si", 0.8324, 0.9993, 0.5334], ["Si", 0.6672, 0.1663, 0.5325], ["Si", 0.8324, 0.5001, 0.5324], ["Si", 0.9992, 0.8325, 0.5332], ["Si", 0.9989, 0.3314, 0.5323], ["C", 0.1667, 0.5, 0.5193], ["C", 0.3333, 0.8333, 0.5193], ["C", 0.1667, 1.0, 0.5193], ["C", 0.3333, 0.3333, 0.5193], ["C", 0.5, 0.6667, 0.5193], ["C", 0.5, 0.1667, 0.5193], ["C", 0.6667, 0.5, 0.5193], ["C", 0.8333, 0.8333, 0.5193], ["C", 0.6667, 1.0, 0.5193], ["C", 0.8333, 0.3333, 0.5193], ["C", 0.0, 0.6667, 0.5193], ["C", 0.0, 0.1667, 0.5193], ["Si", 0.1667, 0.5, 0.4787], ["Si", 0.3333, 0.8333, 0.4787], ["Si", 0.1667, 1.0, 0.4787], ["Si", 0.3333, 0.3333, 0.4787], ["Si", 0.5, 0.6667, 0.4787], ["Si", 0.5, 0.1667, 0.4787], ["Si", 0.6667, 0.5, 0.4787], ["Si", 0.8333, 0.8333, 0.4787], ["Si", 0.6667, 1.0, 0.4787], ["Si", 0.8333, 0.3333, 0.4787], ["Si", 0.0, 0.6667, 0.4787], ["Si", 0.0, 0.1667, 0.4787], ["C", 0.1667, 0.6667, 0.4652], ["C", 0.3333, 0.0, 0.4652], ["C", 0.1667, 0.1667, 0.4652], ["C", 0.3333, 0.5, 0.4652], ["C", 0.5, 0.8333, 0.4652], ["C", 0.5, 0.3333, 0.4652], ["C", 0.6667, 0.6667, 0.4652], ["C", 0.8333, 0.0, 0.4652], ["C", 0.6667, 0.1667, 0.4652], ["C", 0.8333, 0.5, 0.4652], ["C", 0.0, 0.8333, 0.4652], ["C", 0.0, 0.3333, 0.4652], ["Si", 0.1667, 0.6667, 0.4248], ["Si", 0.3333, 0.0, 0.4248], ["Si", 0.1667, 0.1667, 0.4248], ["Si", 0.3333, 0.5, 0.4248], ["Si", 0.5, 0.8333, 0.4248], ["Si", 0.5, 0.3333, 0.4248], ["Si", 0.6667, 0.6667, 0.4248], ["Si", 0.8333, 0.0, 0.4248], ["Si", 0.6667, 0.1667, 0.4248], ["Si", 0.8333, 0.5, 0.4248], ["Si", 0.0, 0.8333, 0.4248], ["Si", 0.0, 0.3333, 0.4248], ["C", 1.0, 0.5, 0.4115], ["C", 0.1667, 0.8333, 0.4115], ["C", 0.0, 0.0, 0.4115], ["C", 0.1667, 0.3333, 0.4115], ["C", 0.3333, 0.6667, 0.4115], ["C", 0.3333, 0.1667, 0.4115], ["C", 0.5, 0.5, 0.4115], ["C", 0.6667, 0.8333, 0.4115], ["C", 0.5, 1.0, 0.4115], ["C", 0.6667, 0.3333, 0.4115], ["C", 0.8333, 0.6667, 0.4115], ["C", 0.8333, 0.1667, 0.4115], ["Si", 1.0, 0.5, 0.371], ["Si", 0.1667, 0.8333, 0.371], ["Si", 0.0, 0.0, 0.371], ["Si", 0.1667, 0.3333, 0.371], ["Si", 0.3333, 0.6667, 0.371], ["Si", 0.3333, 0.1667, 0.371], ["Si", 0.5, 0.5, 0.371], ["Si", 0.6667, 0.8333, 0.371], ["Si", 0.5, 1.0, 0.371], ["Si", 0.6667, 0.3333, 0.371], ["Si", 0.8333, 0.6667, 0.371], ["Si", 0.8333, 0.1667, 0.371], ["C", 0.1667, 0.6667, 0.3575], ["C", 0.3333, 0.0, 0.3575], ["C", 0.1667, 0.1667, 0.3575], ["C", 0.3333, 0.5, 0.3575], ["C", 0.5, 0.8333, 0.3575], ["C", 0.5, 0.3333, 0.3575], ["C", 0.6667, 0.6667, 0.3575], ["C", 0.8333, 0.0, 0.3575], ["C", 0.6667, 0.1667, 0.3575], ["C", 0.8333, 0.5, 0.3575], ["C", 0.0, 0.8333, 0.3575], ["C", 0.0, 0.3333, 0.3575], ["H", 0.1667, 0.6667, 0.3346], ["H", 0.3333, 0.0, 0.3346], ["H", 0.1667, 0.1667, 0.3346], ["H", 0.3333, 0.5, 0.3346], ["H", 0.5, 0.8333, 0.3346], ["H", 0.5, 0.3333, 0.3346], ["H", 0.6667, 0.6667, 0.3346], ["H", 0.8333, 0.0, 0.3346], ["H", 0.6667, 0.1667, 0.3346], ["H", 0.8333, 0.5, 0.3346], ["H", 0.0, 0.8333, 0.3346], ["H", 0.0, 0.3333, 0.3346], ["Si", 0.0041, 0.5066, 0.999], ["Si", 0.1748, 0.8399, 0.9984], ["Si", 0.9974, 0.0064, 0.0004], ["Si", 0.1696, 0.3385, 0.0011], ["Si", 0.3353, 0.67, 0.0], ["Si", 0.335, 0.1707, 0.0009], ["Si", 0.5057, 0.5002, 0.0019], ["Si", 0.6589, 0.8248, 0.9992], ["Si", 0.5032, 0.0005, 0.0001], ["Si", 0.6679, 0.3315, 0.9993], ["Si", 0.8379, 0.6754, 0.9982], ["Si", 0.8365, 0.1714, 0.0014], ["C", 0.1683, 0.6719, 0.0135], ["C", 0.3365, 0.0036, 0.0129], ["C", 0.167, 0.1686, 0.0137], ["C", 0.3381, 0.5032, 0.0133], ["C", 0.5005, 0.8346, 0.0138], ["C", 0.5026, 0.3322, 0.0141], ["C", 0.6715, 0.6679, 0.0143], ["C", 0.829, 0.9992, 0.013], ["C", 0.6696, 0.1689, 0.0137], ["C", 0.8337, 0.5036, 0.011], ["C", 0.0054, 0.84, 0.0113], ["C", 0.002, 0.3386, 0.0138], ["Si", 0.1669, 0.668, 0.0537], ["Si", 0.3335, 0.9999, 0.0537], ["Si", 0.1665, 0.1666, 0.054], ["Si", 0.3342, 0.5008, 0.0538], ["Si", 0.5001, 0.8334, 0.0538], ["Si", 0.5007, 0.3328, 0.0542], ["Si", 0.6679, 0.6669, 0.0541], ["Si", 0.8318, 0.9993, 0.0537], ["Si", 0.6672, 0.167, 0.054], ["Si", 0.8328, 0.5006, 0.053], ["Si", 0.0011, 0.8342, 0.0532], ["Si", 0.0002, 0.3346, 0.054], ["C", 0.1667, 0.5, 0.0672], ["C", 0.3333, 0.8333, 0.0672], ["C", 0.1667, 1.0, 0.0672], ["C", 0.3333, 0.3333, 0.0672], ["C", 0.5, 0.6667, 0.0672], ["C", 0.5, 0.1667, 0.0672], ["C", 0.6667, 0.5, 0.0672], ["C", 0.8333, 0.8333, 0.0672], ["C", 0.6667, 1.0, 0.0672], ["C", 0.8333, 0.3333, 0.0672], ["C", 0.0, 0.6667, 0.0672], ["C", 0.0, 0.1667, 0.0672], ["Si", 0.1667, 0.5, 0.1078], ["Si", 0.3333, 0.8333, 0.1078], ["Si", 0.1667, 1.0, 0.1078], ["Si", 0.3333, 0.3333, 0.1078], ["Si", 0.5, 0.6667, 0.1078], ["Si", 0.5, 0.1667, 0.1078], ["Si", 0.6667, 0.5, 0.1078], ["Si", 0.8333, 0.8333, 0.1078], ["Si", 0.6667, 1.0, 0.1078], ["Si", 0.8333, 0.3333, 0.1078], ["Si", 0.0, 0.6667, 0.1078], ["Si", 0.0, 0.1667, 0.1078], ["C", 0.1667, 0.6667, 0.1213], ["C", 0.3333, 0.0, 0.1213], ["C", 0.1667, 0.1667, 0.1213], ["C", 0.3333, 0.5, 0.1213], ["C", 0.5, 0.8333, 0.1213], ["C", 0.5, 0.3333, 0.1213], ["C", 0.6667, 0.6667, 0.1213], ["C", 0.8333, 0.0, 0.1213], ["C", 0.6667, 0.1667, 0.1213], ["C", 0.8333, 0.5, 0.1213], ["C", 0.0, 0.8333, 0.1213], ["C", 0.0, 0.3333, 0.1213], ["Si", 0.1667, 0.6667, 0.1617], ["Si", 0.3333, 0.0, 0.1617], ["Si", 0.1667, 0.1667, 0.1617], ["Si", 0.3333, 0.5, 0.1617], ["Si", 0.5, 0.8333, 0.1617], ["Si", 0.5, 0.3333, 0.1617], ["Si", 0.6667, 0.6667, 0.1617], ["Si", 0.8333, 0.0, 0.1617], ["Si", 0.6667, 0.1667, 0.1617], ["Si", 0.8333, 0.5, 0.1617], ["Si", 0.0, 0.8333, 0.1617], ["Si", 0.0, 0.3333, 0.1617], ["C", 1.0, 0.5, 0.175], ["C", 0.1667, 0.8333, 0.175], ["C", 0.0, 0.0, 0.175], ["C", 0.1667, 0.3333, 0.175], ["C", 0.3333, 0.6667, 0.175], ["C", 0.3333, 0.1667, 0.175], ["C", 0.5, 0.5, 0.175], ["C", 0.6667, 0.8333, 0.175], ["C", 0.5, 1.0, 0.175], ["C", 0.6667, 0.3333, 0.175], ["C", 0.8333, 0.6667, 0.175], ["C", 0.8333, 0.1667, 0.175], ["Si", 1.0, 0.5, 0.2155], ["Si", 0.1667, 0.8333, 0.2155], ["Si", 0.0, 0.0, 0.2155], ["Si", 0.1667, 0.3333, 0.2155], ["Si", 0.3333, 0.6667, 0.2155], ["Si", 0.3333, 0.1667, 0.2155], ["Si", 0.5, 0.5, 0.2155], ["Si", 0.6667, 0.8333, 0.2155], ["Si", 0.5, 1.0, 0.2155], ["Si", 0.6667, 0.3333, 0.2155], ["Si", 0.8333, 0.6667, 0.2155], ["Si", 0.8333, 0.1667, 0.2155], ["C", 0.1667, 0.6667, 0.229], ["C", 0.3333, 0.0, 0.229], ["C", 0.1667, 0.1667, 0.229], ["C", 0.3333, 0.5, 0.229], ["C", 0.5, 0.8333, 0.229], ["C", 0.5, 0.3333, 0.229], ["C", 0.6667, 0.6667, 0.229], ["C", 0.8333, 0.0, 0.229], ["C", 0.6667, 0.1667, 0.229], ["C", 0.8333, 0.5, 0.229], ["C", 0.0, 0.8333, 0.229], ["C", 0.0, 0.3333, 0.229], ["H", 0.1667, 0.6667, 0.2519], ["H", 0.3333, 0.0, 0.2519], ["H", 0.1667, 0.1667, 0.2519], ["H", 0.3333, 0.5, 0.2519], ["H", 0.5, 0.8333, 0.2519], ["H", 0.5, 0.3333, 0.2519], ["H", 0.6667, 0.6667, 0.2519], ["H", 0.8333, 0.0, 0.2519], ["H", 0.6667, 0.1667, 0.2519], ["H", 0.8333, 0.5, 0.2519], ["H", 0.0, 0.8333, 0.2519], ["H", 0.0, 0.3333, 0.2519], ["O", 0.1488, 0.7993, 0.6227], ["O", 0.6195, 0.8201, 0.6211], ["N", 0.9803, 0.3974, 0.8713], ["O", 0.5994, 0.4964, 0.9199], ["O", 0.1226, 0.8596, 0.7383], ["Ba", 0.5744, 0.9676, 0.8408], ["Al", 0.0618, 0.3993, 0.7821], ["Al", 0.0098, 0.1979, 0.9487], ["O", 0.3719, 0.0533, 0.7734], ["O", 0.7159, 0.5035, 0.7438], ["O", 0.2378, 0.4245, 0.8683], ["O", 0.5306, 0.4893, 0.9675], ["Al", 0.0525, 0.3025, 0.8483], ["Al", 0.176, 0.6568, 0.9475], ["N", 0.3425, 0.3151, 0.8109], ["Al", 0.1936, 0.8921, 0.8528], ["O", 0.2709, 0.0514, 0.8302], ["Al", 0.0783, 0.5394, 0.6946], ["N", 0.0693, 0.1387, 0.8555], ["O", 0.087, 0.4474, 0.6642], ["O", 0.4593, 0.1691, 0.9222], ["O", 0.8413, 0.213, 0.8295], ["O", 0.6584, 0.4541, 0.6758], ["Al", 0.142, 0.1518, 0.8941], ["O", 0.5071, 0.6428, 0.7289], ["O", 0.1257, 0.0576, 0.7783], ["O", 0.3241, 0.6727, 0.966], ["O", 0.3438, 0.1813, 0.9653], ["O", 0.7712, 0.8095, 0.9202], ["O", 0.698, 0.0621, 0.9167], ["Al", 0.5263, 0.8191, 0.7128], ["Al", 0.3437, 0.7853, 0.8945], ["Al", 0.0209, 0.8803, 0.7069], ["Al", 0.3187, 0.9972, 0.7385], ["N", 0.1196, 0.9726, 0.6742], ["Al", 0.2052, 0.1585, 0.7023], ["Ba", 0.2357, 0.7425, 0.7804], ["O", 0.8439, 0.7074, 0.9622], ["Al", 0.7069, 0.6546, 0.7349], ["O", 0.3128, 0.1517, 0.6224], ["O", 0.3338, 0.2222, 0.8785], ["Al", 0.0056, 0.3307, 0.6352], ["O", 0.6559, 0.3052, 0.9629], ["Al", 0.9127, 0.955, 0.8478], ["Al", 0.8032, 0.3298, 0.8531], ["O", 0.2102, 0.2488, 0.6715], ["Al", 0.6658, 0.1364, 0.9466], ["O", 0.7383, 0.6707, 0.8252], ["Al", 0.8305, 0.1105, 0.7971], ["O", 0.9798, 0.4902, 0.7678], ["N", 0.8239, 0.778, 0.7076], ["Al", 0.1316, 0.4436, 0.8963], ["Al", 0.2981, 0.1318, 0.7951], ["O", 0.1541, 0.3219, 0.6206], ["Al", 0.0631, 0.5471, 0.8443], ["N", 0.8334, 0.175, 0.6261], ["Al", 0.2763, 0.0344, 0.939], ["Al", 0.669, 0.4776, 0.6384], ["O", 0.3566, 0.1219, 0.7099], ["Al", 0.3169, 0.5006, 0.7352], ["O", 0.771, 0.928, 0.8698], ["O", 0.6206, 0.2338, 0.8646], ["O", 0.1144, 0.6913, 0.6726], ["O", 0.515, 0.0096, 0.9655], ["Al", 0.523, 0.3406, 0.9438], ["O", 0.5218, 0.4935, 0.6224], ["O", 0.813, 0.6447, 0.6229], ["Al", 0.1928, 0.8709, 0.6583], ["Al", 0.7032, 0.7672, 0.7992], ["O", 0.0026, 0.4873, 0.6185], ["Al", 0.3666, 0.4884, 0.8005], ["O", 0.6997, 0.9665, 0.7257], ["O", 0.2232, 0.5676, 0.7164], ["O", 0.8998, 0.4605, 0.7078], ["O", 0.8139, 0.9497, 0.8147], ["Ba", 0.5385, 0.5554, 0.8699], ["Al", 0.8322, 0.434, 0.7449], ["N", 0.0316, 0.0502, 0.7239], ["O", 0.375, 0.9279, 0.6641], ["Al", 0.453, 0.1444, 0.8842], ["O", 0.5288, 0.008, 0.6211], ["Al", 0.7115, 0.3507, 0.6962], ["O", 0.9807, 0.0218, 0.9644], ["O", 0.6352, 0.7834, 0.9657], ["N", 0.3439, 0.9442, 0.8796], ["O", 0.1847, 0.73, 0.8393], ["O", 0.1932, 0.8507, 0.9614], ["Al", 0.838, 0.928, 0.731], ["Al", 0.0996, 0.1751, 0.754], ["Al", 0.1414, 0.6253, 0.6388], ["O", 0.0157, 0.0169, 0.6216], ["O", 0.2601, 0.4968, 0.7718], ["N", 0.1146, 0.0012, 0.9182], ["O", 0.0172, 0.5267, 0.9645], ["Al", 0.2603, 0.2094, 0.8434], ["O", 0.1567, 0.3285, 0.9668], ["Al", 0.4765, 0.8405, 0.6416], ["O", 0.5058, 0.6688, 0.8043], ["Al", 0.6605, 0.6519, 0.945], ["Ba", 0.3773, 0.5076, 0.663], ["N", 0.3224, 0.6769, 0.6253], ["Al", 0.0033, 0.8693, 0.7687], ["Al", 0.4615, 0.0483, 0.6917], ["O", 0.0148, 0.7612, 0.795], ["O", 0.5068, 0.7859, 0.891], ["O", 0.1167, 0.449, 0.819], ["Al", 0.9069, 0.6866, 0.8255], ["O", 0.2556, 0.3107, 0.7323], ["N", 0.6651, 0.3258, 0.6219], ["Al", 0.689, 0.9054, 0.9029], ["O", 0.5325, 0.8051, 0.6758], ["O", 0.6962, 0.2513, 0.7328], ["Al", 0.6322, 0.0697, 0.7453], ["O", 0.8838, 0.515, 0.8359], ["Al", 0.6678, 0.1762, 0.6376], ["Al", 0.1666, 0.12, 0.6442], ["O", 0.6324, 0.1795, 0.6764], ["N", 0.4516, 0.9423, 0.7257], ["O", 0.0764, 0.2583, 0.9137], ["N", 0.196, 0.6279, 0.9103], ["N", 0.8002, 0.8064, 0.764], ["O", 0.8418, 0.1814, 0.9648], ["N", 0.9794, 0.2143, 0.7735], ["Al", 0.9435, 0.8804, 0.9376], ["O", 0.6586, 0.0471, 0.7817], ["Ba", 0.8093, 0.8568, 0.6555], ["O", 0.0001, 0.8406, 0.8505]]}, "definitions": "The barrier for holes is the channel's valence edge less the insulator's, and that for electrons is the insulator's conduction edge less the channel's. By our own rule, the glass's valence edge passes over one filled level for every 20 anions, which in oxides usually puts it 0.2 to 0.7 eV under the highest, and with nitrogen can put it further. Its conduction edge passes over up to as many empty levels that are spread over fewer than ten atoms.", "run_times": ["r²SCAN and HSE06 on the channel's crystal (8 atoms): 8 s on 16 vCPUs (Intel Xeon).", "melt, quench and vibrations of the glass with PET-MAD, 6 runs (123 atoms): 1,304 to 2,643 s each on 4 vCPUs (AMD EPYC, Intel Xeon).", "r²SCAN relaxation of the glass in the DFT code, 6 runs (123 atoms): 203 to 426 s each on 16 vCPUs (AMD EPYC, Intel Xeon).", "levels of the glass in the DFT code, once with HSE06 and twice with dielectric-dependent PBE0, 6 runs (123 atoms): 145 to 244 s each on 16 vCPUs (AMD EPYC).", "melt and quench of the insulator on the channel with PET-MAD, 10 runs (295 atoms): 1,036 to 1,974 s each on 16 vCPUs (AMD EPYC, Intel Xeon).", "r²SCAN relaxation of the stack in the DFT code, 10 runs (391 atoms): 202 to 353 s each on 16 vCPUs (AMD EPYC, Intel Xeon)."]}